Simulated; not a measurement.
{"formula": "LaPdSbO6", "space_group": "P312", "property": "point defect", "of": {"defect": "N on O's site"}, "method": {"name": "HSE06 supercell at one k-point, with the atoms held where r²SCAN left them after a search in PBEsol, and corrected for its size, with a higher spin's energy counted from its closed shell's by a second code", "program": "VASP 6.6.1, with our DFT code for the band gap and the permittivities, our DFT code for the energy of a higher spin against its closed shell, and pydefect 0.10.1 for the correction", "known_error": "Only two deep acceptors' levels were checked, which were 0.06 and 0.13 eV deeper than measured. None of those checks against measurement had a state whose energy was counted from its closed shell's by a second code, as one is here."}, "notes": ["Charges from +1 to −1 were calculated, in a supercell of 72 atoms whose images lie 10.5 Å apart. There, at one mean-value k-point, away from Γ, VASP relaxed nine defect structures with PBEsol, and then, with r²SCAN, the best at each charge that the defect held. A relaxation stops, often at its first step in the second functional, once it is predicted to gain under 4 meV more in the first or 8 meV in the second, and that gain is counted. One that runs out of steps may have up to 50 meV left. The size correction (after Kumagai and Oba) uses a static permittivity of 12.9 to 15.3 by axis.", "In such a compound of Pd, HSE06's gap may be too wide as well as too narrow, and the levels' depths err with it.", "The remaining notes are on the crystal's structure and ground state.", "In our tests on compounds of Rh, Ir, Pd, Pt or Au with oxygen or a halogen, the gap in r²SCAN was typically 30 to 50% narrower than HSE06's, which may itself be too wide."], "caution": "Some of these results are doubtful; see the notes after them.", "values": {"host_band_gap_eV": 3.55, "stable_charges": [1, 0, -1], "transition_levels": [{"charges": "+1/0", "above_valence_band_eV": null, "below_conduction_band_eV": null}, {"charges": "0/-1", "above_valence_band_eV": 2.56, "below_conduction_band_eV": 0.99}]}, "structure": {"cell": {"a": 5.232, "c": 5.237}, "sites": [["La", "1a", 0, 0, 0], ["Pd", "1d", "1/3", "2/3", 0.5], ["Sb", "1f", "2/3", "1/3", 0.5], ["O", "6l", 0.3673, 0.0014, 0.7107]], "relaxed_in": "r²SCAN", "starting_structure": "a calculated one, made by putting other elements into a structure from the Materials Project or the Crystallography Open Database and relaxing it with the learned potential PET-OMat"}, "ground_state": {"method": "r²SCAN", "program": "our DFT code", "energy_above_hull_meV_per_atom": 0, "magnetic_order": "none"}, "notes_on_the_results": {"notes": ["VASP then ran HSE06 on three of the defect's structures and on the perfect cell, with the atoms held. Those are the states that were stable in r²SCAN or might become so, and the hybrid hasn't tested any other charge. The valence-band top is the perfect cell's highest level, moved by r²SCAN's step from its k-point to the true top, and the gap of 3.6 eV is HSE06's by our DFT code. These values leave out spin–orbit coupling, which narrows the ground state's gap by 0.05 eV.", "As the Fermi level rises through the gap, the defect's charge goes from +1 to 0, then −1. (0/−1) lies 2.56 eV above the valence-band top and 0.99 eV below the conduction-band bottom.", "At a charge of −1, it has 1 Pd at 1.99 Å, 1 Sb at 1.99 Å and 1 La at 2.38 Å, where O had 1 Sb at 1.99 Å, 1 Pd at 2.00 Å and 1 La at 2.44 Å. At a charge of 0, with one unpaired electron and 82% of the atoms' spin on one N, it has 1 Pd at 1.94 Å, 1 Sb at 2.09 Å and 1 La at 2.57 Å, where O had 1 Sb at 1.99 Å, 1 Pd at 2.00 Å and 1 La at 2.44 Å. At a charge of +1, with two unpaired electrons and 64% of the atoms' spin on one N, it has 1 Pd at 1.89 Å, 1 Sb at 2.15 Å and 1 La at 2.65 Å, where O had 1 Sb at 1.99 Å, 1 Pd at 2.00 Å and 1 La at 2.44 Å.", "Where a closed shell's last filled and first empty orbitals lay close in energy and were at least partly localised, our DFT code relaxed it in r²SCAN both without spin and as a triplet. For the charge of +1, where they lay 0.25 eV apart, the triplet was then relaxed in VASP too, and there it lies 0.31 eV lower than the closed shell, and so takes its place. Our DFT code then ran HSE06 on both spins, each held at its own structure in r²SCAN. The higher spin's energy is VASP's for the closed shell plus our DFT code's difference, and its atoms' spins are our DFT code's, by Hirshfeld's partition. In HSE06 the triplet at +1 is 0.45 eV lower than the closed shell, and takes its place. No state with opposed spins and no net moment was sought.", "At a charge of +1, HSE06 leaves a force of 1.4 eV/Å, net of any in the perfect cell, on an atom, so that state might gain up to some tenths of an eV by relaxing.", "Each charge's spin was chosen at a k-point that splits degenerate levels, and in PBEsol unless another came close there or a triplet was run as above, so a higher one may be the true one. Only the nearest neighbours are listed, so longer bonds may be left out.", "With two or more holes, this defect may have a lower structure than the search found, since the atoms around it can then bond or move in more ways than were tried. So the values that this is likeliest to change aren't given, and the others are for the structures that were found."]}, "run_times": {"this_property": ["Our DFT code, r²SCAN single point (9 atoms, 81 k-points): 6 s on 4 vCPUs (AMD EPYC).", "Our DFT code, HSE06 single point with band energies (9 atoms, 81 k-points, bands at 7 k-points): 1.8 min on 16 vCPUs (AMD EPYC).", "Our DFT code, r²SCAN single point with band energies (9 atoms, 6×6×6 k-mesh, bands at 4 k-points): 10 s on 4 vCPUs (AMD EPYC).", "Our DFT code, r²SCAN DFPT Γ-point phonons, permittivity and Born charges with their ground state (9 atoms, 5×5×5 k-mesh, further k-points of its own for the field's response): 99 s on 4 vCPUs (Intel Xeon Platinum 8259CL).", "pydefect, finite-size charge corrections, 13 runs: 2 to 4 s each on 4 vCPUs, summing to 34 s.", "Our DFT code, r²SCAN relaxation of a supercell's atoms, to compare its spins, 2 runs (72 atoms, 1 k-point): 69 s (2 steps) and 14 min (spin-polarised, 5 steps) on 4 vCPUs (Intel Xeon).", "Our DFT code, HSE06 single point of a supercell, to compare its spins, 2 runs (72 atoms, 1 k-point): 9.7 min and 20 min (spin-polarised) on 4 vCPUs (Intel Xeon).", "Its runs, timed or not, include those on the perfect crystal, and the semilocal search for the defect's structures."]}}